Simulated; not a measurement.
{"formula": "YGa6", "space_group": "P4/nbm", "property": "plasma frequency and Fermi velocity", "method": {"name": "r²SCAN", "program": "The DFT code and BoltzTraP2 26.3.1", "known_error": "In our tests on 28 metals, its plasma frequencies missed the measured ones by 13% in the median and were mostly too high, most of all in the magnets Fe and FeSn, at 1.7 and 2.6 times the measured."}, "notes": ["BoltzTraP2 interpolated the bands from 510 irreducible k-points. The sums over the Fermi surface are at 300 K, without spin–orbit coupling. The plasma frequency is Drude's, unscreened. All electrons are taken to have one mean free path λ, which isn't calculated. Correlations that make electrons heavier are left out."], "values": {"plasma_frequency_eV": 4.68, "rms_fermi_velocity_1e5_m_per_s": 10.9, "resistivity_times_mean_free_path_1e-16_ohm_m2": 26.3, "lowest_plasma_frequency_eV": 2.93, "highest_plasma_frequency_eV": 5.34, "resistivity_times_mean_free_path_along_best_axis_1e-16_ohm_m2": 21.0, "resistivity_times_mean_free_path_along_worst_axis_1e-16_ohm_m2": 52.4}, "structure": {"origin_choice": 2, "cell": {"a": 5.933, "c": 7.505}, "sites": [["Y", "2c", 0.75, 0.25, 0], ["Ga", "4g", 0.25, 0.25, 0.1616], ["Ga", "8m", 0.064, 0.936, 0.3499]], "relaxed_in": "r²SCAN", "starting_structure": "a measured one from the Crystallography Open Database"}, "ground_state": {"method": "r²SCAN", "program": "dft", "energy_above_hull_meV_per_atom": 0, "magnetic_order": "none"}, "notes_on_the_results": {"notes": ["The plasma frequency is 5.34 eV in the ab plane and 2.93 along c, with a root mean square of 4.68.", "The resistivity times λ is 21.0 × 10⁻¹⁶ Ω m² in the ab plane and 52.4 along c, with a harmonic mean of 26.3."]}, "run_times": {"this_property": ["r²SCAN single point with band energies, 7 runs (14 atoms, 192 k-points): from 7 s (bands at 39 k-points) to 21 s (bands at 510 k-points) on 16 vCPUs, summing to 1.7 min.", "BoltzTraP2, band interpolation and Boltzmann transport, 4 runs (14 atoms, 8 bands): from 13 s (39 irreducible k-points) to 16 s (510 irreducible k-points) on 4 vCPUs (AMD EPYC), summing to 59 s.", "Together these used 31 vCPU-minutes."]}}